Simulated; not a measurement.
{"material": "amorphous SiO₂/largely crystalline HfO₂ with an oxide layer of Ra", "family": "dipole layers between amorphous silica and largely crystalline hafnia", "design": {"dopant": "Ra", "codopant": null, "share": 50}, "added_cations_1e14_per_cm2": {"Ra": 7.26}, "method": "Learned potentials made this structure. NEP89 quenched the two films, and PET-MAD relaxed them, and then, with every mass set to 25 u, melted the middle of the stack at 5000 K, held it at 3200 K for 4.5 ps, cooled it to 1400 K in 9 ps and then to 100 K, and relaxed it. r²SCAN at 500 eV (PAW, Γ point, dipole correction) then relaxed it for up to 12 steps, towards 0.12 eV/Å. Atoms tagged 0 stayed where the potentials put them, and those tagged 2 moved as one body. The undoped stacks' and crystalline oxides' values were calculated beforehand in the DFT code, with the same PAW files. A threshold shift is the vacuum step of a blank, which is the same stack with a layer of HfO₂, less this stack's.", "check_against_measurements": "This method missed its check: for six elements, differences between mean shifts were 0.32 V off, where 0.25 was allowed and predicting no change gives 0.44. That supports a large change's direction, and not its size. The other quantities are unchecked. No measured shift was compared for Ra.", "limits": "There is no silicon channel, gate metal or fixed charge, and the layer was put at the interface by hand. The potentials have no explicit long-range electrostatics. PET-MAD's energies favour large dipoles more than r²SCAN's do, so it probably exaggerates differences between layers. The slab's free faces can set its gap. The melt's height is fixed by an assumed volume for each oxide, which the added thickness mostly repeats.", "note": "This is one small glass. Its step scatters from glass to glass by 0.6 to 1.2 V, depending on the layer, so only the mean of many is a prediction. A state's shares are as the DFT code divides it among the atoms, and another division would give other shares.", "zero_of_the_shifts": "The blank only adds HfO₂ to HfO₂, which should shift nothing, yet its vacuum step lies 0.26 ± 0.05 V from that of the stack with no layer, for an unknown cause. So the zero of these shifts is unsure by about that much, and those from the blank were mostly more negative than the measured ones.", "threshold_shift_of_all_cells_V": {"mean": -1.057, "standard_error": 0.083, "cells": 127, "mean_from_the_stack_with_no_layer": -0.793}, "r2SCAN": {"vacuum_step_hafnia_less_silica_eV": -1.333, "slab_gap_eV": 3.801, "highest_filled_state_shares": {"Si": 0.04, "O": 0.9, "Hf": 0.0, "Ra": 0.05}, "lowest_empty_state_shares": {"Si": 0.01, "O": 0.55, "Hf": 0.22, "Ra": 0.22}, "threshold_shift_V": -0.749, "largest_force_left_eV_per_angstrom": 0.204, "dopants": {"Ra": {"effective_coordination_number": 6.99, "oxygen_bond_angstrom": 2.83, "share_of_its_oxygens_on_Si": 0.44, "share_of_its_oxygens_on_Hf": 0.71}}, "Si_O_Si_bridges": 42, "oxygens_on_one_Si": 12, "O_O_bonds": 0}, "structure_from_the_learned_potentials": {"cell_angstrom": [10.5, 10.5, 30.0], "elements": "Si Si Si O O Si O Si O O O O O Si O Si O Si O O O Si O O Si O O O O O Si Si Si O Si Si O Si O O O O Si O Si O O O O O Si Si O O O Si Si O O O Si O O Si O O O O O O O O Hf O O O Hf O O O O O O O O O O O Hf Hf O O O O Hf O Hf Hf Hf Hf Hf O O O O Hf O Hf O Hf Hf O O O O Hf O O Hf O Hf Hf Hf O O Hf Hf O Hf Hf O O O O Hf O O O O O O O O O Ra O Ra Ra O O O Ra O Ra O Ra O O Ra Ra", "tags": "1000001001111010101000100000111111001100000110100011111111101111011010001222122122122221111112211121212112121222112111222112211122122121112212211111111111111111", "positions_angstrom": [[3.786, 6.453, 12.177], [4.351, 6.326, 8.964], [2.448, 8.462, 8.115], [2.838, 4.144, 6.275], [7.627, 9.33, 5.418], [5.653, 1.527, 7.865], [5.101, 0.838, 9.206], [7.677, 0.293, 6.112], [6.146, 0.677, 6.545], [3.177, 2.41, 14.845], [5.364, 4.345, 15.449], [4.11, 6.363, 10.588], [1.449, 9.341, 12.102], [7.079, 5.138, 6.218], [7.2, 9.637, 10.727], [1.261, 4.443, 6.525], [1.53, 3.648, 10.596], [0.442, 7.311, 6.466], [3.864, 10.045, 11.099], [1.574, 8.473, 6.732], [0.241, 3.421, 5.724], [9.214, 2.897, 6.04], [7.189, 4.312, 11.408], [8.537, 1.519, 5.381], [8.112, 7.9, 6.048], [5.745, 7.101, 8.806], [7.882, 7.853, 7.668], [10.353, 6.924, 7.917], [9.559, 4.243, 10.296], [9.393, 10.111, 11.974], [0.133, 7.551, 9.398], [8.721, 9.927, 10.448], [8.428, 5.206, 11.066], [0.582, 6.192, 10.203], [7.291, 6.694, 8.658], [4.309, 4.074, 6.954], [4.992, 5.944, 13.251], [4.83, 5.828, 14.883], [3.362, 9.729, 8.463], [4.557, 2.524, 7.266], [8.149, 4.062, 5.656], [8.451, 0.153, 7.53], [8.473, 1.536, 8.398], [9.554, 8.643, 9.879], [3.708, 0.229, 9.638], [7.405, 5.312, 7.809], [1.483, 8.439, 9.395], [3.285, 7.091, 8.03], [7.002, 2.208, 8.468], [9.685, 7.836, 5.613], [3.037, 9.443, 12.35], [3.798, 1.583, 13.576], [8.071, 6.464, 10.064], [2.449, 5.749, 12.512], [3.22, 0.009, 13.588], [9.621, 0.656, 15.087], [0.359, 10.481, 12.473], [9.053, 0.911, 9.792], [9.058, 5.827, 12.534], [4.376, 4.826, 8.388], [2.046, 2.185, 11.038], [3.201, 2.336, 12.205], [2.547, 1.356, 9.774], [0.527, 4.631, 9.698], [0.984, 4.418, 8.145], [0.846, 1.424, 11.867], [3.782, 8.06, 12.659], [9.368, 2.627, 7.638], [9.503, 10.238, 16.397], [7.318, 6.586, 5.483], [1.026, 5.926, 5.887], [5.529, 4.662, 6.028], [5.17, 8.171, 17.448], [3.748, 6.404, 22.796], [6.235, 1.158, 24.555], [3.748, 9.903, 22.798], [3.488, 3.729, 16.493], [6.278, 6.404, 22.599], [1.03, 6.4, 22.62], [2.256, 1.137, 20.189], [6.234, 4.655, 24.553], [3.436, 1.15, 24.616], [0.862, 6.671, 14.901], [8.675, 8.152, 24.619], [0.99, 4.65, 24.576], [6.235, 8.16, 24.549], [9.005, 2.897, 22.804], [5.378, 1.429, 13.604], [0.442, 9.998, 20.428], [9.517, 6.423, 14.456], [4.141, 4.762, 18.094], [5.376, 6.867, 18.852], [7.11, 8.793, 17.678], [6.277, 9.911, 22.595], [2.287, 6.401, 24.199], [3.301, 5.649, 15.388], [0.269, 6.427, 20.105], [3.847, 5.784, 19.76], [10.122, 1.149, 23.099], [3.738, 9.896, 20.345], [7.528, 9.902, 24.183], [9.335, 4.741, 15.412], [1.032, 9.902, 22.618], [0.614, 8.053, 17.204], [5.018, 4.548, 20.814], [2.287, 2.9, 24.199], [3.279, 8.027, 16.773], [10.12, 4.649, 23.101], [10.226, 8.145, 21.019], [7.528, 6.402, 24.186], [2.287, 9.901, 24.2], [9.004, 9.9, 22.802], [3.618, 2.157, 17.732], [10.163, 1.284, 21.009], [6.28, 2.9, 22.596], [4.228, 2.662, 19.665], [8.349, 3.139, 17.461], [4.61, 9.83, 18.513], [7.528, 2.898, 24.185], [3.435, 8.151, 24.615], [4.866, 4.654, 23.08], [10.196, 3.398, 16.914], [1.866, 6.627, 16.672], [1.032, 2.895, 22.617], [3.75, 2.902, 22.8], [9.217, 8.511, 17.438], [1.071, 2.788, 20.455], [1.551, 4.437, 16.691], [4.865, 8.155, 23.077], [4.867, 1.153, 23.079], [2.668, 3.967, 20.166], [0.991, 8.152, 24.576], [8.674, 4.648, 24.617], [8.555, 7.532, 15.704], [10.121, 8.151, 23.101], [1.934, 6.336, 19.018], [6.02, 2.745, 18.897], [10.339, 4.62, 20.872], [0.991, 1.153, 24.576], [8.677, 1.148, 24.618], [0.343, 2.726, 18.626], [9.005, 6.401, 22.807], [3.434, 4.653, 24.614], [4.563, 8.194, 20.962], [2.059, 10.465, 16.95], [9.259, 6.694, 18.828], [7.312, 8.468, 20.487], [6.59, 9.474, 13.088], [4.803, 1.099, 20.871], [10.449, 1.999, 15.563], [9.542, 9.739, 19.052], [1.136, 4.084, 13.497], [8.177, 0.908, 14.465], [7.152, 5.36, 17.298], [0.257, 0.016, 14.088], [7.18, 3.284, 13.579], [5.599, 7.017, 15.684], [2.03, 9.141, 19.65], [6.737, 1.069, 17.156], [7.666, 3.661, 20.495]]}, "structure_after_r2SCAN": {"cell_angstrom": [10.5, 10.5, 30.0], "elements": "Si Si Si O O Si O Si O O O O O Si O Si O Si O O O Si O O Si O O O O O Si Si Si O Si Si O Si O O O O Si O Si O O O O O Si Si O O O Si Si O O O Si O O Si O O O O O O O O Hf O O O Hf O O O O O O O O O O O Hf Hf O O O O Hf O Hf Hf Hf Hf Hf O O O O Hf O Hf O Hf Hf O O O O Hf O O Hf O Hf Hf Hf O O Hf Hf O Hf Hf O O O O Hf O O O O O O O O O Ra O Ra Ra O O O Ra O Ra O Ra O O Ra Ra", "tags": "1000001001111010101000100000111111001100000110100011111111101111011010001222122122122221111112211121212112121222112111222112211122122121112212211111111111111111", "positions_angstrom": [[3.565, 6.467, 12.095], [4.351, 6.326, 8.964], [2.448, 8.462, 8.115], [2.838, 4.144, 6.275], [7.627, 9.33, 5.418], [5.653, 1.527, 7.865], [5.037, 0.88, 9.211], [7.677, 0.293, 6.112], [6.146, 0.677, 6.545], [2.632, 2.346, 14.854], [4.739, 4.307, 15.418], [4.075, 6.393, 10.561], [1.254, 9.333, 12.079], [7.079, 5.138, 6.218], [7.111, 9.584, 10.463], [1.261, 4.443, 6.525], [1.378, 3.618, 10.58], [0.442, 7.311, 6.466], [3.726, 10.085, 11.124], [1.574, 8.473, 6.732], [0.241, 3.421, 5.724], [9.214, 2.897, 6.04], [6.95, 4.251, 11.066], [8.537, 1.519, 5.381], [8.112, 7.9, 6.048], [5.745, 7.101, 8.806], [7.882, 7.853, 7.668], [10.353, 6.924, 7.917], [9.432, 4.2, 10.151], [9.204, 9.994, 11.911], [0.121, 7.538, 9.399], [8.641, 9.889, 10.347], [8.252, 5.097, 10.91], [0.472, 6.161, 10.194], [7.291, 6.694, 8.658], [4.309, 4.074, 6.954], [4.67, 5.834, 13.196], [4.289, 5.775, 14.802], [3.362, 9.729, 8.463], [4.557, 2.524, 7.266], [8.149, 4.062, 5.656], [8.451, 0.153, 7.53], [8.473, 1.536, 8.398], [9.56, 8.664, 9.794], [3.64, 0.258, 9.644], [7.405, 5.312, 7.809], [1.5, 8.387, 9.407], [3.285, 7.091, 8.03], [7.002, 2.208, 8.468], [9.685, 7.836, 5.613], [2.841, 9.439, 12.337], [3.422, 1.585, 13.654], [8.073, 6.48, 10.041], [2.179, 5.822, 12.285], [2.951, -0.018, 13.601], [9.162, 0.883, 14.796], [0.138, 10.46, 12.434], [9.037, 0.906, 9.784], [8.762, 5.614, 12.433], [4.376, 4.826, 8.388], [1.864, 2.155, 11.034], [2.971, 2.324, 12.235], [2.452, 1.358, 9.771], [0.431, 4.614, 9.666], [0.984, 4.418, 8.145], [0.634, 1.385, 11.794], [3.604, 8.061, 12.625], [9.368, 2.627, 7.638], [8.882, 10.569, 16.158], [7.318, 6.586, 5.483], [1.026, 5.926, 5.887], [5.529, 4.662, 6.028], [4.514, 8.276, 17.135], [3.011, 6.491, 22.432], [5.498, 1.245, 24.192], [3.011, 9.991, 22.434], [2.788, 3.842, 16.409], [5.541, 6.492, 22.235], [0.294, 6.487, 22.256], [1.523, 1.24, 20.032], [5.498, 4.742, 24.189], [2.699, 1.237, 24.252], [0.296, 6.7, 14.589], [7.938, 8.239, 24.255], [0.253, 4.738, 24.212], [5.498, 8.248, 24.185], [8.268, 2.984, 22.44], [4.994, 1.502, 13.855], [-0.265, 10.079, 20.053], [8.938, 6.567, 14.238], [3.38, 5.002, 17.906], [4.674, 7.073, 18.608], [6.439, 8.929, 17.252], [5.54, 9.998, 22.231], [1.55, 6.488, 23.835], [2.71, 5.69, 15.142], [-0.524, 6.474, 19.746], [3.111, 6.075, 19.587], [9.386, 1.236, 22.735], [3.025, 10.054, 19.941], [6.791, 9.989, 23.82], [8.574, 5.078, 15.435], [0.295, 9.989, 22.254], [-0.135, 8.122, 16.783], [4.265, 4.726, 20.512], [1.55, 2.987, 23.835], [2.644, 8.144, 16.41], [9.383, 4.736, 22.738], [9.543, 8.224, 20.659], [6.791, 6.489, 23.822], [1.55, 9.988, 23.836], [8.268, 9.987, 22.438], [2.694, 2.351, 17.703], [9.43, 1.349, 20.668], [5.543, 2.987, 22.232], [3.575, 2.92, 19.477], [7.642, 3.021, 17.021], [3.952, 9.973, 18.174], [6.791, 2.985, 23.821], [2.698, 8.238, 24.251], [4.129, 4.741, 22.716], [9.455, 3.572, 16.614], [1.232, 6.754, 16.41], [0.295, 2.982, 22.253], [3.014, 2.99, 22.436], [8.508, 8.76, 16.985], [0.419, 2.918, 20.132], [0.868, 4.583, 16.446], [4.128, 8.242, 22.714], [4.131, 1.241, 22.715], [1.891, 4.203, 19.957], [0.254, 8.24, 24.212], [7.937, 4.735, 24.253], [8.02, 8.067, 15.024], [9.384, 8.239, 22.737], [1.193, 6.532, 18.742], [5.228, 2.914, 18.477], [9.496, 4.681, 20.549], [0.255, 1.24, 24.212], [7.941, 1.235, 24.254], [-0.492, 2.953, 18.393], [8.268, 6.488, 22.443], [2.697, 4.74, 24.25], [3.652, 8.242, 20.594], [1.421, 10.58, 16.589], [8.527, 6.825, 18.475], [6.649, 8.422, 20.115], [6.372, 9.604, 12.855], [4.113, 1.23, 20.533], [9.939, 2.266, 15.232], [8.796, 9.851, 18.724], [0.79, 4.23, 13.388], [7.841, 1.132, 13.967], [6.345, 5.272, 17.425], [-0.076, 0.109, 14.032], [6.652, 3.521, 13.4], [5.062, 6.953, 15.597], [1.32, 9.384, 19.149], [5.886, 1.219, 16.541], [7.319, 2.741, 19.928]]}, "run_times": ["melt and quench of 2 cells with the learned potential PET-MAD, 64 runs (160 atoms): 1,939 to 7,159 s each on 4 vCPUs (AMD EPYC, Intel Xeon).", "r²SCAN relaxation, 127 runs (160 atoms): 325 to 2,593 s each on 16 vCPUs (AMD EPYC, Intel Xeon).", "HSE06 single point, 4 runs (160 atoms): 514 to 801 s each on 16 vCPUs (AMD EPYC, Intel Xeon)."]}